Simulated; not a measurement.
{"formula": "K2CO3", "space_group": "C2/c", "property": "point defect", "of": {"defect": "interstitial H"}, "method": {"name": "r²SCAN supercell at one k-point, searched from several starting structures in PBEsol, corrected for its size, and set against HSE06's band edges", "program": "VASP 6.6.1, with our DFT code for the band edges and the permittivity, and pydefect 0.10.1 for the correction", "known_error": "Hydrogen's levels were 0.07 eV from measured ones on average in eight semiconductors, though in wide gaps it came out deep where a shallow state is also seen; formation energies were 0.5 eV off for Schottky and Frenkel pairs, nearly all in halides, and a like calculation of neutral oxygen vacancies was 0.8 eV off."}, "notes": ["Charges from +1 to −1 were calculated, in a supercell of 60 atoms whose images lie 9.5 Å apart. There, at one mean-value k-point, away from Γ, VASP relaxed eleven defect structures with PBEsol, and then, with r²SCAN, the best at each charge that the defect held. A relaxation stops, often at its first step in the second functional, once it is predicted to gain under 4 meV more in the first or 8 meV in the second, and that gain is counted. One that runs out of steps may have up to 50 meV left. The size correction (after Kumagai and Oba) uses a static permittivity of 5.9 to 7.9 by axis.", "Only its likeliest places were calculated, so a lower one may have been missed. Only the nearest neighbours are listed, so longer bonds may be left out. HSE06 often makes so wide a gap too narrow, by a few tenths of an eV or, in the widest, by over 2 eV, so levels may lie further from one edge or both than is given, and one just inside the true gap may be missed. The edges' error also passes into the formation energies of charged states, and of those with a shallow or localised carrier.", "The remaining notes are on the crystal's structure and ground state.", "The gap in r²SCAN is typically 20 to 30% too narrow, by our tests."], "caution": "Some of these results are doubtful; see the notes after them.", "structure": {"cell": {"a": 5.592, "b": 10.033, "c": 6.752, "beta": 100.83}, "sites": [["K", "4a", 0, 0, 0], ["K", "4e", 0, 0.3344, 0.25], ["C", "4e", 0, 0.6681, 0.25], ["O", "4e", 0, 0.7969, 0.25], ["O", "8f", 0.1719, 0.3959, 0.6872]], "relaxed_in": "r²SCAN", "starting_structure": "a calculated one from the Materials Project"}, "values": {"host_band_gap_eV": 5.79, "stable_charges": [1, -1], "transition_levels": [{"charges": "+1/-1", "above_valence_band_eV": 3.43, "below_conduction_band_eV": 2.37}], "formation_energy_with_fermi_level_at_valence_band_top_eV": {"+1": -1.33, "-1": 5.53}, "formation_energy_with_fermi_level_in_mid_gap_eV": 1.57, "growth_for_these_energies": {"favours_the_defect": "most", "chemical_potentials_from_elements_at_0_K_eV": {"H": -0.71}, "in_equilibrium_with": ["H₂ gas at 1000 K and 1 bar"]}}, "ground_state": {"method": "r²SCAN", "program": "our DFT code", "energy_above_hull_meV_per_atom": 0, "magnetic_order": "none"}, "notes_on_the_results": {"notes": ["Aligned by the mean electrostatic potential, HSE06's valence-band top lies 0.89 eV below r²SCAN's, and its conduction-band bottom 0.31 eV above r²SCAN's, whose gap is 4.60 eV with the supercell's settings. Unless it is said below, a deep level stays put while those edges move, so its depth changes by that edge's shift.", "The level (+1/−1) takes more than one electron at once (negative U), and there the charge 0 lies 1.50 eV higher.", "At a charge of +1, it has 2 O at 1.18 to 1.26 Å. At a charge of −1, it has 1 C at 1.18 Å.", "With the Fermi level at the valence-band top, the formation energy is 3.60 eV at a charge of 0. By these runs that charge is never stable.", "H₂ is taken as no richer than at 1000 K and 1 bar, and all else is at 0 K. Steam and hydrogen's other gaseous compounds are counted only as solids at 0 K, so in a crystal that hydrogen reduces easily the true formation energy is higher. With the Fermi level less than 1.33 eV above the valence-band top, or less than 0.27 eV below the conduction-band bottom, its energy is below zero, so it would form until it had pushed the Fermi level back.", "Another form of this crystal is 2 meV per atom lower, so this one may be unstable to a distortion that this supercell can't hold."]}, "run_times": {"this_property": ["Our DFT code, r²SCAN single point (12 atoms, 48 k-points): 5 s on 4 vCPUs (AMD EPYC).", "Our DFT code, HSE06 single point with band energies (12 atoms, 30 k-points, bands at 1 k-point): 27 s on 16 vCPUs (AMD EPYC).", "Our DFT code, r²SCAN single point with band energies (12 atoms, 108 k-points, bands at 4 k-points): 6 s on 4 vCPUs (AMD EPYC).", "Our DFT code, r²SCAN DFPT Γ-point phonons, permittivity and Born charges with their ground state (12 atoms, 48 k-points, further k-points of its own for the field's response): 20 s on 16 vCPUs (AMD EPYC).", "pydefect, finite-size charge corrections, 13 runs: 2 to 3 s each on 4 vCPUs (AMD EPYC), summing to 32 s.", "Its runs, timed or not, include those on the perfect crystal, and any on an element, but not those behind its hull of competing phases."]}}